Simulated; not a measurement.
{"material": "LaIr₂ on ZnO(10-10)", "family": "contacts to zinc oxide and gallium oxide", "design": {"semiconductor": "ZnO", "face": "(10-10)", "contact": "LaIr2"}, "name": "LaIr₂ on ZnO(10-10)", "semiconductor": "ZnO", "semiconductor_face": "(10-10)", "contact": "LaIr2", "contact_structure": "relaxed from COD 2310884", "contact_space_group": "Fd-3m", "spin": "none, so any magnetic order is left out", "terminating_element": null, "segregated_element": null, "method": "Periodic cells of alternating semiconductor and contact, each with two interfaces and its own orientation of the contact, which takes the strain. The learned potential PET-MAD chose each cell's endings and arrangement. Our DFT code then relaxed all but the semiconductor's middle in r²SCAN (PAW, 480 eV). A barrier joins r²SCAN's Fermi level to the bulk's HSE06 band edges through the electrostatic potential in that middle, with spin–orbit coupling in the valence edge. It and the interface energy are means of the cell's two interfaces. The interface energy is against the bulk semiconductor and the strained contact, whose strain energy is the learned potential's, at the chemical potentials given, which are in the middle of any range that is left free, and against the pure element for any added atoms. That with no reservoir has each cell at the potentials that favour it least, of those that the two crystals allow. A relaxation has settled once its forces are under 0.12 eV/Å and the next step promises under 0.03 eV, or once they are under 0.35 eV/Å and two steps have gained under 0.03 eV.", "check_against_measurements": {"summary": "This method failed its comparison with measurements on such contacts. Against published electron barriers of 28 contacts on ZnO and β-Ga₂O₃, it was 0.57 eV off (root mean square), and 0.28 eV too low on average. The difference between two contacts was 0.75 eV off, which is worse than the 0.25 eV of predicting none, as it makes barriers vary with the metal far more than measured ones do. Compounds and interface energies are unchecked. That comparison came before the search was made to favour stoichiometric faces, and a rerun of most of its cases was still worse than predicting none. The calculated gaps of ZnO and β-Ga₂O₃ are only 2.50 and 4.19 eV, against a measured 3.35 (as quoted in Allen's thesis, University of Canterbury, 2008) and 4.88 (as quoted by Mock et al., Physical Review B 96, 245205, 2017), so hole barriers are probably too low. So these values are this method's, and aren't known to be a real contact's.", "properties": {}}, "notes": ["every interface is clean and at 0 K; the search lets the outer 3 to 4 Å of each crystal mix, which for a reactive metal can take up most or all of the contact, as that may be only 11 Å thick", "the search is short and can miss the lowest arrangement, and the barriers have no image lowering or band bending", "the k-mesh is shifted to leave out the zone's centre, so states at a band's very edge aren't sampled; a negative barrier means that the Fermi level lies in the band, and its size is rough", "VASP supplied the band edges' small steps from the k-mesh to the true extrema, and the spin–orbit shift", "in choosing the cells, any more or less O than a stoichiometric face has was priced at whichever end of the semiconductor's range of chemical potentials favours it least"], "caution": "Some of these results are doubtful; see the notes after them.", "electron_barrier_eV": -0.13, "hole_barrier_eV": 2.63, "hse06_band_gap_eV": 2.5, "interface_energy_J_per_m2": -1.09, "interface_energy_with_no_reservoir_J_per_m2": 0.42, "values_are": "means over the cells", "cells_without_a_result": 0, "barrier_standard_error_eV": 0.27, "barrier_standard_error_is": "from the 0.27 eV by which such a contact's cells usually scatter", "chemical_potentials_against_the_elements_eV": {"Zn": -1.64, "O": -1.64, "La": -1.18, "Ir": -0.59}, "cells": [{"contact_face": "(111)", "contact_strains_percent": [3.0, -4.0], "area_angstrom2": 50.8, "formula": "Ir26La17O48Zn45", "electron_barrier_eV": -0.13, "hole_barrier_eV": 2.63, "interface_energy_J_per_m2": -1.09, "rough_electron_barriers_at_the_semiconductors_upper_and_lower_faces_from_the_field_in_its_middle_eV": [0.12, -0.38], "k_mesh": [6, 4, 1], "largest_force_eV_per_angstrom": 0.085, "relaxation_settled": true, "thickest_mixed_layer_angstrom": 3.8, "contact_atoms": 43, "contact_atoms_over_3.6_angstrom_from_the_semiconductors": 26, "structure_from_the_learned_potential": {"lattice_angstrom": [[0.0, 5.226, 0.0], [-9.716, 0.0, 0.0], [-3.884, 0.005, 39.068]], "species": ["Ir", "Ir", "Ir", "Ir", "Ir", "Ir", "La", "La", "Zn", "Ir", "Ir", "La", "Zn", "Zn", "O", "Zn", "La", "O", "O", "O", "Zn", "La", "O", "Zn", "O", "O", "Zn", "Zn", "O", "O", "O", "Zn", "O", "Zn", "Zn", "Zn", "O", "Zn", "O", "Zn", "O", "Zn", "O", "Zn", "O", "Zn", "O", "Zn", "O", "Zn", "O", "Zn", "O", "Zn", "O", "Zn", "O", "Zn", "O", "Zn", "O", "Zn", "O", "Zn", "O", "Zn", "O", "Zn", "O", "Zn", "O", "Zn", "O", "Zn", "O", "Zn", "O", "Zn", "O", "Zn", "O", "Zn", "O", "Zn", "Zn", "O", "Zn", "O", "O", "Zn", "O", "O", "Zn", "Zn", "O", "O", "Zn", "Zn", "O", "O", "Zn", "O", "O", "Zn", "La", "O", "La", "O", "La", "Ir", "Ir", "La", "Ir", "Ir", "Ir", "Ir", "Ir", "Ir", "La", "La", "Ir", "Ir", "La", "La", "Ir", "Ir", "Ir", "Ir", "Ir", "Ir", "La", "La", "Ir", "Ir", "La", "La"], "cartesian_positions_angstrom": [[-6.237, 4.17, -15.214], [-1.354, 4.132, -15.217], [-1.377, 1.518, -15.209], [-6.254, 1.605, -15.103], [-3.831, 2.878, -15.113], [-8.698, 0.211, -15.003], [-3.872, 0.296, -13.587], [-8.613, 2.72, -13.323], [-6.879, 0.174, -13.057], [-0.795, 0.108, -12.866], [-5.396, 3.089, -12.742], [-2.127, 2.764, -12.39], [-6.75, 2.174, -10.912], [-5.332, 4.765, -10.812], [-8.702, 2.608, -10.676], [-2.022, 5.113, -10.497], [-8.605, 4.98, -10.425], [-2.158, 2.96, -10.091], [-6.484, 0.651, -9.566], [-3.701, 5.298, -9.434], [-0.482, 2.392, -9.286], [-4.256, 2.342, -9.187], [-0.595, 0.438, -9.131], [-6.475, 5.181, -7.623], [-6.339, 3.214, -7.625], [-9.722, 3.138, -7.531], [-3.242, 5.076, -7.437], [-0.084, 5.114, -7.303], [-3.287, 3.136, -7.263], [-4.893, 0.651, -6.632], [-8.088, 0.574, -6.641], [-7.996, 2.586, -6.678], [-1.708, 0.564, -6.476], [-1.6, 2.532, -6.474], [-4.986, 2.615, -6.328], [-4.859, 0.061, -4.683], [-4.862, 3.316, -4.58], [-1.624, -0.027, -4.589], [-1.61, 3.232, -4.66], [-8.09, -0.009, -4.693], [-8.083, 3.22, -4.774], [-6.478, 2.62, -3.74], [-6.478, 0.64, -3.74], [-3.239, 2.62, -3.74], [-3.239, 0.64, -3.74], [0.0, 2.62, -3.74], [0.0, 0.64, -3.74], [-3.239, 0.008, -1.87], [-3.239, 3.253, -1.87], [0.0, 0.008, -1.87], [0.0, 3.253, -1.87], [-6.478, 0.008, -1.87], [-6.478, 3.253, -1.87], [-4.858, 2.62, -0.935], [-4.858, 0.64, -0.935], [-1.619, 2.62, -0.935], [-1.619, 0.64, -0.935], [-8.097, 2.62, -0.935], [-8.097, 0.64, -0.935], [-1.619, 0.008, 0.935], [-1.619, 3.253, 0.935], [-8.097, 0.008, 0.935], [-8.097, 3.253, 0.935], [-4.858, 0.008, 0.935], [-4.858, 3.253, 0.935], [-3.239, 2.62, 1.87], [-3.239, 0.64, 1.87], [0.0, 2.62, 1.87], [0.0, 0.64, 1.87], [-6.478, 2.62, 1.87], [-6.478, 0.64, 1.87], [0.0, 0.008, 3.74], [0.0, 3.253, 3.74], [-6.478, 0.008, 3.74], [-6.478, 3.253, 3.74], [-3.239, 0.008, 3.74], [-3.239, 3.253, 3.74], [-1.63, 2.615, 4.66], [-1.629, 0.63, 4.701], [-8.087, 2.609, 4.616], [-8.096, 0.639, 4.65], [-4.86, 2.627, 4.679], [-4.85, 0.639, 4.697], [-8.067, 5.213, 6.488], [-4.807, 5.226, 6.546], [-8.037, 3.244, 6.476], [-1.685, 5.212, 6.557], [-4.86, 3.246, 6.569], [-1.679, 3.225, 6.562], [-9.684, 2.575, 7.269], [-0.009, 0.609, 7.383], [-6.447, 0.631, 7.446], [-6.485, 2.614, 7.502], [-3.286, 2.62, 7.539], [-3.247, 0.627, 7.651], [-9.495, 3.2, 9.094], [-9.616, 5.163, 9.192], [-6.475, 5.176, 9.233], [-6.497, 3.196, 9.391], [-3.38, 3.239, 9.441], [-3.294, 5.244, 9.519], [-8.064, 0.665, 10.113], [-1.469, 0.121, 10.418], [-8.098, 2.692, 10.426], [-1.408, 2.622, 10.569], [-5.045, 0.267, 10.643], [-4.955, 2.935, 11.179], [-3.166, 1.642, 11.91], [-7.637, 0.237, 12.352], [-9.195, 2.871, 12.819], [-4.57, 0.364, 12.83], [-1.569, 0.22, 13.023], [-3.803, 4.124, 14.797], [-1.358, 2.857, 14.875], [-6.2, 0.151, 14.925], [-8.702, 4.179, 15.009], [-3.776, 1.634, 14.953], [-8.806, 1.495, 15.016], [-1.451, 0.236, 16.567], [-6.274, 2.797, 16.25], [-7.844, 0.237, 17.214], [-2.967, 2.88, 17.213], [-9.442, 2.863, 17.744], [-4.635, 0.212, 17.673], [-6.989, 4.151, 19.395], [-2.146, 1.57, 19.422], [-6.957, 1.565, 19.37], [-2.135, 4.19, 19.468], [-9.429, 0.254, 19.452], [-4.576, 2.852, 19.38], [-9.394, 2.868, 21.092], [-4.517, 0.248, 21.076], [-6.148, 2.855, 21.668], [-1.259, 0.274, 21.715], [-7.719, 0.254, 22.172], [-2.839, 2.861, 22.295]]}, "structure_relaxed_in_r2scan": {"lattice_angstrom": [[0.0, 5.226, 0.0], [-9.716, 0.0, 0.0], [-3.896, -0.01, 39.057]], "species": ["Ir", "Ir", "Ir", "Ir", "Ir", "Ir", "La", "La", "Zn", "Ir", "Ir", "La", "Zn", "Zn", "O", "Zn", "La", "O", "O", "O", "Zn", "La", "O", "Zn", "O", "O", "Zn", "Zn", "O", "O", "O", "Zn", "O", "Zn", "Zn", "Zn", "O", "Zn", "O", "Zn", "O", "Zn", "O", "Zn", "O", "Zn", "O", "Zn", "O", "Zn", "O", "Zn", "O", "Zn", "O", "Zn", "O", "Zn", "O", "Zn", "O", "Zn", "O", "Zn", "O", "Zn", "O", "Zn", "O", "Zn", "O", "Zn", "O", "Zn", "O", "Zn", "O", "Zn", "O", "Zn", "O", "Zn", "O", "Zn", "Zn", "O", "Zn", "O", "O", "Zn", "O", "O", "Zn", "Zn", "O", "O", "Zn", "Zn", "O", "O", "Zn", "O", "O", "Zn", "La", "O", "La", "O", "La", "Ir", "Ir", "La", "Ir", "Ir", "Ir", "Ir", "Ir", "Ir", "La", "La", "Ir", "Ir", "La", "La", "Ir", "Ir", "Ir", "Ir", "Ir", "Ir", "La", "La", "Ir", "Ir", "La", "La"], "cartesian_positions_angstrom": [[-6.194, 4.224, -15.198], [-1.312, 4.177, -15.279], [-1.322, 1.544, -15.254], [-6.238, 1.634, -15.134], [-3.794, 2.901, -15.177], [-8.675, 0.249, -14.995], [-3.838, 0.318, -13.673], [-8.604, 2.792, -13.375], [-6.829, 0.26, -13.054], [-0.86, 0.139, -12.889], [-5.387, 3.107, -12.785], [-2.175, 2.804, -12.451], [-6.732, 2.143, -10.982], [-5.379, 4.786, -10.894], [-8.704, 2.615, -10.744], [-2.033, 5.152, -10.527], [-8.613, 5.009, -10.463], [-2.147, 2.989, -10.119], [-6.489, 0.652, -9.571], [-3.672, 5.347, -9.404], [-0.474, 2.411, -9.334], [-4.224, 2.364, -9.209], [-0.566, 0.463, -9.142], [-6.465, 5.209, -7.647], [-6.342, 3.238, -7.611], [-9.723, 3.146, -7.552], [-3.241, 5.096, -7.45], [-0.075, 5.124, -7.33], [-3.292, 3.16, -7.25], [-4.895, 0.661, -6.612], [-8.085, 0.586, -6.634], [-7.997, 2.594, -6.698], [-1.697, 0.572, -6.477], [-1.594, 2.541, -6.495], [-4.987, 2.631, -6.335], [-4.86, 0.061, -4.696], [-4.864, 3.316, -4.571], [-1.624, -0.026, -4.606], [-1.61, 3.23, -4.66], [-8.088, -0.007, -4.71], [-8.087, 3.221, -4.77], [-6.478, 2.62, -3.74], [-6.478, 0.64, -3.74], [-3.239, 2.62, -3.74], [-3.239, 0.64, -3.74], [0.0, 2.62, -3.74], [0.0, 0.64, -3.74], [-3.239, 0.008, -1.87], [-3.239, 3.253, -1.87], [0.0, 0.008, -1.87], [0.0, 3.253, -1.87], [-6.478, 0.008, -1.87], [-6.478, 3.253, -1.87], [-4.858, 2.62, -0.935], [-4.858, 0.64, -0.935], [-1.619, 2.62, -0.935], [-1.619, 0.64, -0.935], [-8.097, 2.62, -0.935], [-8.097, 0.64, -0.935], [-1.619, 0.008, 0.935], [-1.619, 3.253, 0.935], [-8.097, 0.008, 0.935], [-8.097, 3.253, 0.935], [-4.858, 0.008, 0.935], [-4.858, 3.253, 0.935], [-3.239, 2.62, 1.87], [-3.239, 0.64, 1.87], [0.0, 2.62, 1.87], [0.0, 0.64, 1.87], [-6.478, 2.62, 1.87], [-6.478, 0.64, 1.87], [0.0, 0.008, 3.74], [0.0, 3.253, 3.74], [-6.478, 0.008, 3.74], [-6.478, 3.253, 3.74], [-3.239, 0.008, 3.74], [-3.239, 3.253, 3.74], [-1.631, 2.616, 4.672], [-1.63, 0.63, 4.699], [-8.086, 2.604, 4.625], [-8.096, 0.634, 4.652], [-4.861, 2.626, 4.687], [-4.849, 0.639, 4.694], [-8.075, 5.21, 6.506], [-4.813, 5.234, 6.562], [-8.039, 3.243, 6.467], [-1.693, 5.221, 6.575], [-4.874, 3.255, 6.558], [-1.69, 3.236, 6.555], [-9.687, 2.576, 7.278], [-0.014, 0.611, 7.387], [-6.454, 0.631, 7.448], [-6.493, 2.614, 7.521], [-3.303, 2.643, 7.551], [-3.256, 0.65, 7.653], [-9.492, 3.219, 9.076], [-9.618, 5.171, 9.224], [-6.486, 5.189, 9.26], [-6.513, 3.201, 9.384], [-3.415, 3.294, 9.412], [-3.317, 5.29, 9.559], [-8.072, 0.672, 10.122], [-1.484, 0.13, 10.417], [-8.126, 2.703, 10.445], [-1.444, 2.665, 10.535], [-5.056, 0.291, 10.638], [-4.975, 2.956, 11.172], [-3.155, 1.686, 11.865], [-7.616, 0.22, 12.389], [-9.203, 2.891, 12.808], [-4.519, 0.389, 12.844], [-1.546, 0.273, 13.02], [-3.796, 4.099, 14.842], [-1.361, 2.877, 14.869], [-6.185, 0.175, 14.935], [-8.688, 4.138, 15.045], [-3.758, 1.586, 14.97], [-8.723, 1.529, 15.01], [-1.4, 0.256, 16.531], [-6.227, 2.822, 16.258], [-7.848, 0.252, 17.204], [-2.938, 2.905, 17.192], [-9.421, 2.871, 17.745], [-4.594, 0.25, 17.65], [-6.952, 4.157, 19.364], [-2.104, 1.576, 19.394], [-6.938, 1.58, 19.353], [-2.105, 4.197, 19.427], [-9.408, 0.268, 19.438], [-4.55, 2.876, 19.388], [-9.366, 2.884, 21.086], [-4.462, 0.266, 21.02], [-6.094, 2.87, 21.651], [-1.268, 0.293, 21.695], [-7.686, 0.265, 22.105], [-2.817, 2.882, 22.246]]}}], "notes_on_the_results": {"notes": ["in cell 1 one or more of the contact's atoms have at least four O neighbours, as in their oxide, which the mixed layer's thickness can miss; the barrier is that of this reacted interface", "at electron barriers under 0.37 eV the Fermi level is inside r²SCAN's own conduction band, whose electrons may hold the barrier up", "in its cell the two crystals have mixed, so the interface isn't abrupt: the barrier there is that of the mixed layer found, and not of the contact's own crystal and face, and the interface energy includes the heat of that reaction, as far as this thin cell and short search let it go", "the search could add or remove atoms at the chemical potentials given, as if from a reservoir, and the interface energy includes what that gained; had the two crystals been their only source, with pure elements left over, the same cells would give 0.42 J/m², or less if those elements reacted in turn"]}, "run_times": ["structure search with the learned potential PET-MAD (136 atoms): 443 s on 16 vCPUs (Intel Xeon).", "r²SCAN relaxation in our DFT code (136 atoms): 471 s on 16 vCPUs (AMD EPYC).", "r²SCAN single point in our DFT code (136 atoms): 898 s on 16 vCPUs (AMD EPYC)."]}